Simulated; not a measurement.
{"formula": "BiInSn2S5", "space_group": "Cmc2_1", "property": "piezoelectric response", "method": {"name": "r²SCAN+rVV10, from the Berry phases and stresses of strained cells, the Born charges and the vibrations at Γ, at 0 K, with the response to a field in r²SCAN", "program": "dft", "known_error": "In our tests of r²SCAN on three crystals like wurtzite, d₃₃ was 2 to 20% from the measured one, and a soft crystal's coefficients, or those whose electrons' and atoms' parts largely cancel, can be much further off."}, "notes": ["The values leave out spin–orbit coupling.", "The remaining notes are on the crystal's structure and ground state.", "Without spin–orbit coupling, the gap in r²SCAN+rVV10 of a compound of Pb, Bi or Po can be far wider than the real one, as it is in PbTe and Bi₂Te₃.", "With spin–orbit coupling a gap in r²SCAN+rVV10 is usually too narrow, so it needn't be nearer the real one than the gap without."], "caution": "Some of these results are doubtful; see the notes after them.", "structure": {"cell": {"a": 3.944, "b": 17.639, "c": 12.888}, "sites": [["Bi", "4a", 0, 0.2023, 0], ["In", "4a", 0, 0.4598, 0.4087], ["Sn", "4a", 0, 0.1331, 0.292], ["Sn", "4a", 0, 0.1327, 0.646], ["S", "4a", 0, 0.0361, 0.0248], ["S", "4a", 0, 0.2875, 0.6574], ["S", "4a", 0, 0.3219, 0.3503], ["S", "4a", 0, 0.3567, 0.0042], ["S", "4a", 0, 0.4682, 0.749]], "relaxed_in": "r²SCAN+rVV10", "starting_structure": "a calculated one from the Alexandria database"}, "values": {"largest_longitudinal_e_C_per_m2": null, "largest_longitudinal_d_pC_per_N": null, "largest_shear_d_pC_per_N": null, "size_of_hydrostatic_d_pC_per_N": null, "largest_longitudinal_g_mV_m_per_N": null, "largest_thickness_coupling_k2_percent": null, "largest_shear_thickness_coupling_k2_percent": null, "largest_clamped_film_e31f_C_per_m2": null, "largest_harvesting_figure_GPa": null, "e_C_per_m2": null, "d_pC_per_N": null}, "ground_state": {"method": "r²SCAN+rVV10", "program": "dft", "energy_above_hull_meV_per_atom": 62, "magnetic_order": "none"}, "notes_on_the_results": {"notes": ["No reliable coefficients were found. The lowest vibration at Γ has a frequency of 17i cm⁻¹, which is within its error of zero, so the calculation can't tell whether the crystal would distort. That vibration's kinetic energy is 85% Sn and 11% S."]}, "run_times": {"this_property": ["r²SCAN+rVV10 finite-difference Γ-point phonons with their ground state (18 atoms, 81 k-points): 8.1 min on 16 vCPUs (Intel Xeon).", "r²SCAN DFPT permittivity and Born charges with their ground state (18 atoms, 81 k-points, further k-points of its own for the field's response): 2.3 min on 16 vCPUs (Intel Xeon).", "Together these used 2.8 vCPU-hours."]}}